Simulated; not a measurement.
{"formula": "Cs2Li2SiS4", "space_group": "P-1", "property": "spin–orbit splittings at the band edges", "method": {"name": "r²SCAN with spin–orbit coupling", "program": "dft", "known_error": "In our tests on 11 semiconductors with no atom heavier than tellurium, r²SCAN's split-off energies were typically 5% under the measured ones (in Carrier and Wei, arXiv:cond-mat/0403409), while its gaps are usually too narrow, and its spin splittings have had only one test against measurement (Sakano et al., arXiv:1205.3005)."}, "notes": ["The bands, and so the gap, were made self-consistent with spin–orbit coupling, with no atom moved.", "The crystal has an inversion, which with time reversal keeps every level twofold, so no band's spins are split.", "Coordinates of k are in the reciprocal axes of the conventional cell.", "The remaining notes are on the crystal's structure and ground state.", "The gap in r²SCAN+rVV10 is typically 20 to 30% too narrow, by our tests."], "caution": "The crystal's structure or ground state is in some doubt; see the notes after the results.", "structure": {"cell": {"a": 6.771, "b": 6.811, "c": 10.488, "alpha": 86.65, "beta": 75.28, "gamma": 86.66}, "sites": [["Cs", "2i", 0.0143, 0.35, 0.2298], ["Cs", "2i", 0.2707, 0.2046, 0.5535], ["Li", "2i", 0.2195, 0.0673, 0.9156], ["Li", "2i", 0.4252, 0.6909, 0.9549], ["Si", "2i", 0.3612, 0.8181, 0.2282], ["S", "2i", 0.1347, 0.8481, 0.1139], ["S", "2i", 0.2367, 0.6996, 0.4179], ["S", "2i", 0.3888, 0.3674, 0.8796], ["S", "2i", 0.4932, 0.0935, 0.2352]], "relaxed_in": "r²SCAN+rVV10", "starting_structure": "a guess, made by putting other elements into another crystal's structure, and relaxing or resizing it with learned potentials"}, "values": {"r²SCAN_gap_without_the_coupling_eV": 3.74, "r²SCAN_gap_with_the_coupling_eV": 3.74, "valence_top_at": "zone-boundary point k = (0, 0.5, 0)", "conduction_bottom_at": "Γ", "valence_spin_splitting_meV": 0, "valence_spin_splitting_coefficient_α_eV_Å": 0, "conduction_spin_splitting_meV": 0, "conduction_spin_splitting_coefficient_α_eV_Å": 0}, "ground_state": {"method": "r²SCAN+rVV10", "program": "dft", "energy_above_hull_meV_per_atom": 16, "magnetic_order": "none"}, "notes_on_the_results": {"notes": ["Without the coupling, neither edge is a threefold level that lies clear of the other bands, so no split-off energy is given.", "The remaining notes are on the crystal's structure and ground state.", "The crystal lies 16 meV per atom above another structure of this formula, one from our own calculations in space group C2/c."]}, "run_times": {"this_property": ["r²SCAN single point (18 atoms, 24 k-points): 8 s on 4 vCPUs (AMD EPYC).", "r²SCAN single point (18 atoms, 90 k-points): 9 s on 16 vCPUs (AMD EPYC).", "r²SCAN single point with band energies, 2 runs (18 atoms, 24 k-points): 4 s (bands at 14 k-points) and 7 s (bands at 107 k-points) on 16 vCPUs (AMD EPYC).", "r²SCAN+SOC single point with band energies (18 atoms, 24 k-points, with a search for the band edges over many further k-points): 26 s on 16 vCPUs (AMD EPYC).", "Together these used 13 vCPU-minutes."]}}